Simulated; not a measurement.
{"material": "ScAs on H-terminated diamond(110)", "family": "contacts to diamond", "design": {"semiconductor": "diamond", "face": "(110)", "contact": "ScAs", "termination": "H"}, "name": "ScAs on H-terminated diamond(110)", "semiconductor": "diamond", "semiconductor_face": "(110)", "contact": "ScAs", "contact_structure": "rock salt", "contact_space_group": "Fm-3m", "spin": "none, so any magnetic order is left out", "terminating_element": "H", "segregated_element": null, "method": "Periodic cells of alternating semiconductor and contact, each with two interfaces and its own orientation of the contact, which takes the strain. The learned potential PET-MAD chose each cell's endings and arrangement. Our DFT code then relaxed all but the semiconductor's middle in r²SCAN (PAW, 480 eV). A barrier joins r²SCAN's Fermi level to the bulk's HSE06 band edges through the electrostatic potential in that middle, with spin–orbit coupling in the valence edge. It and the interface energy are means of the cell's two interfaces. The interface energy is against the bulk semiconductor and the strained contact, whose strain energy is the learned potential's, at the chemical potentials given, which are in the middle of any range that is left free, and against the pure element for any added atoms. That with no reservoir has each cell at the potentials that favour it least, of those that the two crystals allow. A relaxation has settled once its forces are under 0.12 eV/Å and the next step promises under 0.03 eV, or once they are under 0.35 eV/Å and two steps have gained under 0.03 eV.", "check_against_measurements": {"summary": "This method failed its comparison with measurements on such contacts. Against published hole barriers of 38 contacts on bare or terminated diamond, it was 0.62 eV off (root mean square), and 0.31 eV too high on average. The difference between two contacts or terminations was 0.66 eV off, which ties with the 0.67 eV of predicting none. Compounds and interface energies are unchecked. That comparison came before terminated faces were made to keep their order, and a rerun of most of those cases was no better. The calculated gap is 5.30 eV, against a measured 5.47 (as quoted by Baumann and Nemanich, Journal of Applied Physics 83, 2072, 1998). So these values are this method's, and aren't known to be a real contact's.", "properties": {}}, "notes": ["with one cell, the barrier is that of the arrangement found, and another search could give a different one", "arsenic's chemical potential is against its layers as r²SCAN relaxed them, which lie much further apart than in grey arsenic", "every interface is clean and at 0 K; the search lets the outer 3 to 4 Å of each crystal mix, which for a reactive metal can take up most or all of the contact, as that may be only 11 Å thick", "the search is short and can miss the lowest arrangement, and the barriers have no image lowering or band bending", "the k-mesh is shifted to leave out the zone's centre, so states at a band's very edge aren't sampled; a negative barrier means that the Fermi level lies in the band, and its size is rough", "VASP supplied the band edges' small steps from the k-mesh to the true extrema, and the spin–orbit shift", "each face has one terminating atom for each of its outer atoms, and the search favoured arrangements that keep that layer on it under the contact"], "caution": "Some of these results are doubtful; see the notes after them.", "electron_barrier_eV": 4.49, "hole_barrier_eV": 0.81, "hse06_band_gap_eV": 5.3, "interface_energy_J_per_m2": 0.66, "interface_energy_with_no_reservoir_J_per_m2": 0.67, "values_are": "means over the cells", "cells_without_a_result": 0, "barrier_standard_error_eV": 0.83, "barrier_standard_error_is": "from the difference between a cell's two interfaces", "chemical_potentials_against_the_elements_eV": {"C": 0.0, "Sc": -1.61, "As": -1.61}, "cells": [{"contact_face": "(111)", "contact_strains_percent": [6.2, -2.5], "area_angstrom2": 53.8, "formula": "C156H24As18Sc18", "electron_barrier_eV": 4.49, "hole_barrier_eV": 0.81, "interface_energy_J_per_m2": 0.66, "rough_electron_barriers_at_the_semiconductors_upper_and_lower_faces_from_the_field_in_its_middle_eV": [5.32, 3.66], "k_mesh": [4, 4, 1], "largest_force_eV_per_angstrom": 0.296, "relaxation_settled": true, "thickest_mixed_layer_angstrom": 0.0, "contact_atoms": 36, "contact_atoms_over_3.6_angstrom_from_the_semiconductors": 34, "structure_from_the_learned_potential": {"lattice_angstrom": [[0.0, 7.121, 0.0], [-7.553, 0.0, 0.0], [-0.151, 1.988, 35.191]], "species": ["Sc", "Sc", "Sc", "Sc", "As", "As", "As", "As", "Sc", "Sc", "H", "H", "H", "H", "H", "H", "H", "H", "H", "H", "H", "H", "C", "C", "C", "C", "C", "C", "C", "C", "C", "C", "C", "C", "C", "C", "C", "C", "C", "C", "C", "C", "C", "C", "C", "C", "C", "C", "C", "C", "C", "C", "C", "C", "C", "C", "C", "C", "C", "C", "C", "C", "C", "C", "C", "C", "C", "C", "C", "C", "C", "C", "C", "C", "C", "C", "C", "C", "C", "C", "C", "C", "C", "C", "C", "C", "C", "C", "C", "C", "C", "C", "C", "C", "C", "C", "C", "C", "C", "C", "C", "C", "C", "C", "C", "C", "C", "C", "C", "C", "C", "C", "C", "C", "C", "C", "C", "C", "C", "C", "C", "C", "C", "C", "C", "C", "C", "C", "C", "C", "C", "C", "C", "C", "C", "C", "C", "C", "C", "C", "C", "C", "C", "C", "C", "C", "C", "C", "C", "C", "C", "C", "C", "C", "C", "C", "C", "C", "C", "C", "C", "C", "C", "C", "C", "C", "C", "C", "C", "C", "C", "C", "C", "C", "C", "C", "C", "C", "H", "H", "H", "H", "H", "H", "H", "H", "H", "H", "H", "H", "As", "As", "Sc", "Sc", "Sc", "Sc", "As", "As", "As", "As", "Sc", "Sc", "Sc", "Sc", "As", "As", "As", "As", "Sc", "Sc", "Sc", "Sc", "As", "As", "As", "As"], "cartesian_positions_angstrom": [[-7.201, 6.694, -12.295], [-5.226, 3.133, -12.298], [-1.536, 3.125, -12.278], [-3.337, 6.686, -12.275], [-1.52, 0.813, -10.762], [-3.355, 4.372, -10.76], [-7.195, 4.291, -10.687], [-5.233, 0.722, -10.678], [-7.213, 1.941, -9.592], [-5.214, 5.49, -9.577], [-1.26, 4.771, -7.832], [-2.516, 6.8, -7.824], [-2.51, 3.234, -7.831], [-3.77, 1.221, -7.834], [-5.012, 3.237, -7.825], [-0.016, 6.799, -7.821], [-1.301, 1.183, -7.81], [-3.713, 4.735, -7.804], [-5.009, 6.887, -7.769], [-0.018, 3.325, -7.776], [-6.349, 4.7, -7.774], [-6.228, 1.124, -7.766], [-2.51, 6.214, -6.9], [-5.03, 6.209, -6.894], [-1.258, 5.353, -6.906], [-3.77, 1.796, -6.904], [-1.262, 1.796, -6.896], [-2.517, 2.655, -6.903], [-0.0, 2.649, -6.899], [-3.764, 5.359, -6.895], [-5.025, 2.651, -6.894], [-0.006, 6.212, -6.893], [-6.285, 1.799, -6.889], [-6.299, 5.361, -6.888], [-1.26, 4.447, -5.67], [-2.515, 0.004, -5.67], [-3.77, 0.889, -5.668], [-1.258, 0.887, -5.662], [-5.032, 3.564, -5.664], [-3.775, 4.447, -5.662], [0.001, 0.008, -5.666], [-2.518, 3.563, -5.669], [-6.293, 0.886, -5.654], [-5.031, 0.007, -5.66], [-7.553, 3.564, -5.661], [-6.292, 4.443, -5.659], [-1.256, 5.34, -4.407], [-3.774, 5.341, -4.403], [-2.516, 2.672, -4.406], [-2.516, 6.233, -4.408], [-5.033, 2.67, -4.403], [-6.292, 1.782, -4.399], [-3.775, 1.779, -4.405], [0.002, 6.233, -4.406], [-1.258, 1.78, -4.403], [-7.552, 2.669, -4.402], [-5.034, 6.23, -4.404], [-6.294, 5.341, -4.403], [0.0, 0.0, -3.147], [-1.259, 4.451, -3.147], [0.0, 3.561, -3.147], [-1.259, 0.89, -3.147], [-5.036, 0.0, -3.147], [-6.294, 4.451, -3.147], [-5.036, 3.561, -3.147], [-6.294, 0.89, -3.147], [-2.518, 0.0, -3.147], [-3.777, 4.451, -3.147], [-2.518, 3.561, -3.147], [-3.777, 0.89, -3.147], [-6.294, 1.78, -1.888], [0.0, 6.231, -1.888], [-6.294, 5.341, -1.888], [0.0, 2.67, -1.888], [-3.777, 1.78, -1.888], [-5.036, 6.231, -1.888], [-3.777, 5.341, -1.888], [-5.036, 2.67, -1.888], [-1.259, 1.78, -1.888], [-2.518, 6.231, -1.888], [-1.259, 5.341, -1.888], [-2.518, 2.67, -1.888], [-5.036, 3.561, -0.629], [-6.294, 0.89, -0.629], [-5.036, 0.0, -0.629], [-6.294, 4.451, -0.629], [-2.518, 3.561, -0.629], [-3.777, 0.89, -0.629], [-2.518, 0.0, -0.629], [-3.777, 4.451, -0.629], [0.0, 3.561, -0.629], [-1.259, 0.89, -0.629], [0.0, 0.0, -0.629], [-1.259, 4.451, -0.629], [-3.777, 5.341, 0.629], [-5.036, 2.67, 0.629], [-3.777, 1.78, 0.629], [-5.036, 6.231, 0.629], [-1.259, 5.341, 0.629], [-2.518, 2.67, 0.629], [-1.259, 1.78, 0.629], [-2.518, 6.231, 0.629], [-6.294, 5.341, 0.629], [-7.553, 2.67, 0.629], [-6.294, 1.78, 0.629], [-7.553, 6.231, 0.629], [-2.518, 0.0, 1.888], [-3.777, 4.451, 1.888], [-2.518, 3.561, 1.888], [-3.777, 0.89, 1.888], [0.0, 0.0, 1.888], [-1.259, 4.451, 1.888], [0.0, 3.561, 1.888], [-1.259, 0.89, 1.888], [-5.036, 0.0, 1.888], [-6.294, 4.451, 1.888], [-5.036, 3.561, 1.888], [-6.294, 0.89, 1.888], [-1.259, 1.78, 3.147], [-2.518, 6.231, 3.147], [-1.259, 5.341, 3.147], [-2.518, 2.67, 3.147], [-6.294, 1.78, 3.147], [-7.553, 6.231, 3.147], [-6.294, 5.341, 3.147], [-7.553, 2.67, 3.147], [-3.777, 1.78, 3.147], [-5.036, 6.231, 3.147], [-3.777, 5.341, 3.147], [-5.036, 2.67, 3.147], [-2.513, -0.0, 4.404], [-5.032, 3.56, 4.404], [-7.548, 3.562, 4.401], [-2.516, 3.562, 4.401], [-6.29, 4.451, 4.403], [-3.776, 4.45, 4.402], [-5.03, 0.001, 4.403], [-1.255, 4.45, 4.403], [-3.771, 0.892, 4.405], [0.002, -0.001, 4.404], [-1.255, 0.892, 4.406], [-6.292, 0.891, 4.407], [0.006, 2.675, 5.661], [-2.513, 6.231, 5.662], [-7.546, 6.229, 5.662], [-3.77, 1.783, 5.664], [-5.028, 6.228, 5.66], [-5.028, 2.674, 5.663], [-6.288, 5.337, 5.665], [-2.512, 2.675, 5.662], [-3.769, 5.336, 5.661], [-1.253, 1.783, 5.667], [-6.288, 1.784, 5.664], [-1.254, 5.339, 5.662], [-2.513, 0.004, 6.919], [-6.283, 4.446, 6.923], [-7.546, 3.566, 6.922], [-5.023, 3.565, 6.922], [-3.763, 4.446, 6.922], [-3.771, 0.888, 6.922], [-1.25, 0.883, 6.922], [-6.286, 0.89, 6.921], [-7.542, 0.003, 6.92], [-1.251, 4.451, 6.926], [-2.505, 3.562, 6.925], [-5.029, 0.003, 6.916], [-6.277, 5.361, 8.148], [-5.025, 2.659, 8.152], [-3.763, 5.356, 8.152], [-1.245, 5.36, 8.157], [-1.249, 1.804, 8.146], [-7.538, 6.214, 8.15], [-5.018, 6.218, 8.149], [-3.767, 1.801, 8.149], [-2.508, 2.658, 8.157], [-6.283, 1.801, 8.15], [-2.505, 6.215, 8.148], [-7.542, 2.657, 8.154], [-6.273, 4.764, 9.063], [-3.773, 1.207, 9.064], [-3.771, 4.766, 9.071], [-1.262, 4.761, 9.07], [-1.249, 1.21, 9.063], [0.024, 6.81, 9.065], [-2.506, 3.254, 9.072], [-2.512, 6.808, 9.064], [-5.017, 3.255, 9.067], [-7.54, 3.254, 9.068], [-6.279, 1.208, 9.067], [-5.021, 6.806, 9.07], [-3.34, 4.002, 11.923], [-5.601, 0.443, 11.926], [-5.158, 5.367, 13.286], [-3.783, 1.807, 13.29], [-1.758, 4.876, 13.704], [-7.185, 1.314, 13.708], [-7.288, 6.15, 15.011], [-1.658, 2.591, 15.009], [-5.463, 2.766, 15.058], [-3.479, 6.325, 15.057], [-5.401, 0.289, 16.649], [-3.544, 3.851, 16.649], [-1.626, 0.297, 16.63], [-7.315, 3.857, 16.629], [-3.523, 1.513, 18.179], [-1.648, 5.059, 18.194], [-7.302, 1.498, 18.187], [-5.418, 5.073, 18.172], [-7.304, 6.256, 19.77], [-5.424, 2.693, 19.774], [-3.534, 6.273, 19.76], [-1.631, 2.713, 19.757], [-5.427, 0.357, 21.321], [-3.535, 3.905, 21.322], [-1.64, 0.343, 21.324], [-7.297, 3.915, 21.323]]}, "structure_relaxed_in_r2scan": {"lattice_angstrom": [[0.0, 7.121, 0.0], [-7.553, 0.0, 0.0], [-0.129, 1.999, 35.17]], "species": ["Sc", "Sc", "Sc", "Sc", "As", "As", "As", "As", "Sc", "Sc", "H", "H", "H", "H", "H", "H", "H", "H", "H", "H", "H", "H", "C", "C", "C", "C", "C", "C", "C", "C", "C", "C", "C", "C", "C", "C", "C", "C", "C", "C", "C", "C", "C", "C", "C", "C", "C", "C", "C", "C", "C", "C", "C", "C", "C", "C", "C", "C", "C", "C", "C", "C", "C", "C", "C", "C", "C", "C", "C", "C", "C", "C", "C", "C", "C", "C", "C", "C", "C", "C", "C", "C", "C", "C", "C", "C", "C", "C", "C", "C", "C", "C", "C", "C", "C", "C", "C", "C", "C", "C", "C", "C", "C", "C", "C", "C", "C", "C", "C", "C", "C", "C", "C", "C", "C", "C", "C", "C", "C", "C", "C", "C", "C", "C", "C", "C", "C", "C", "C", "C", "C", "C", "C", "C", "C", "C", "C", "C", "C", "C", "C", "C", "C", "C", "C", "C", "C", "C", "C", "C", "C", "C", "C", "C", "C", "C", "C", "C", "C", "C", "C", "C", "C", "C", "C", "C", "C", "C", "C", "C", "C", "C", "C", "C", "C", "C", "C", "C", "H", "H", "H", "H", "H", "H", "H", "H", "H", "H", "H", "H", "As", "As", "Sc", "Sc", "Sc", "Sc", "As", "As", "As", "As", "Sc", "Sc", "Sc", "Sc", "As", "As", "As", "As", "Sc", "Sc", "Sc", "Sc", "As", "As", "As", "As"], "cartesian_positions_angstrom": [[-7.216, 6.7, -12.296], [-5.246, 3.141, -12.298], [-1.549, 3.095, -12.28], [-3.364, 6.652, -12.279], [-1.543, 0.784, -10.748], [-3.369, 4.342, -10.739], [-7.21, 4.3, -10.671], [-5.255, 0.733, -10.661], [-7.248, 1.951, -9.595], [-5.219, 5.504, -9.583], [-1.262, 4.78, -7.836], [-2.508, 6.802, -7.832], [-2.52, 3.241, -7.835], [-3.77, 1.227, -7.831], [-5.019, 3.224, -7.837], [-0.02, 6.787, -7.84], [-1.303, 1.179, -7.819], [-3.724, 4.737, -7.812], [-5.021, 6.869, -7.785], [-0.023, 3.305, -7.793], [-6.356, 4.717, -7.793], [-6.235, 1.147, -7.784], [-2.51, 6.218, -6.908], [-5.032, 6.206, -6.897], [-1.259, 5.354, -6.907], [-3.77, 1.798, -6.9], [-1.265, 1.791, -6.903], [-2.516, 2.658, -6.91], [-0.004, 2.646, -6.902], [-3.766, 5.358, -6.9], [-5.03, 2.648, -6.903], [-0.006, 6.213, -6.906], [-6.29, 1.8, -6.892], [-6.3, 5.362, -6.896], [-1.26, 4.443, -5.675], [-2.514, -0.001, -5.671], [-3.772, 0.886, -5.669], [-1.257, 0.887, -5.667], [-5.03, 3.557, -5.671], [-3.777, 4.448, -5.668], [-0.002, -0.001, -5.673], [-2.521, 3.56, -5.672], [-6.296, 0.885, -5.661], [-5.034, 0.005, -5.666], [-7.551, 3.562, -5.666], [-6.289, 4.443, -5.667], [-1.26, 5.336, -4.412], [-3.777, 5.342, -4.406], [-2.518, 2.672, -4.406], [-2.517, 6.231, -4.406], [-5.035, 2.67, -4.405], [-6.295, 1.783, -4.404], [-3.776, 1.78, -4.408], [-0.001, 6.231, -4.407], [-1.261, 1.78, -4.405], [-7.555, 2.67, -4.405], [-5.037, 6.23, -4.407], [-6.296, 5.34, -4.408], [0.0, 0.0, -3.147], [-1.259, 4.451, -3.147], [0.0, 3.561, -3.147], [-1.259, 0.89, -3.147], [-5.036, 0.0, -3.147], [-6.294, 4.451, -3.147], [-5.036, 3.561, -3.147], [-6.294, 0.89, -3.147], [-2.518, 0.0, -3.147], [-3.777, 4.451, -3.147], [-2.518, 3.561, -3.147], [-3.777, 0.89, -3.147], [-6.294, 1.78, -1.888], [0.0, 6.231, -1.888], [-6.294, 5.341, -1.888], [0.0, 2.67, -1.888], [-3.777, 1.78, -1.888], [-5.036, 6.231, -1.888], [-3.777, 5.341, -1.888], [-5.036, 2.67, -1.888], [-1.259, 1.78, -1.888], [-2.518, 6.231, -1.888], [-1.259, 5.341, -1.888], [-2.518, 2.67, -1.888], [-5.036, 3.561, -0.629], [-6.294, 0.89, -0.629], [-5.036, 0.0, -0.629], [-6.294, 4.451, -0.629], [-2.518, 3.561, -0.629], [-3.777, 0.89, -0.629], [-2.518, 0.0, -0.629], [-3.777, 4.451, -0.629], [0.0, 3.561, -0.629], [-1.259, 0.89, -0.629], [0.0, 0.0, -0.629], [-1.259, 4.451, -0.629], [-3.777, 5.341, 0.629], [-5.036, 2.67, 0.629], [-3.777, 1.78, 0.629], [-5.036, 6.231, 0.629], [-1.259, 5.341, 0.629], [-2.518, 2.67, 0.629], [-1.259, 1.78, 0.629], [-2.518, 6.231, 0.629], [-6.294, 5.341, 0.629], [-7.553, 2.67, 0.629], [-6.294, 1.78, 0.629], [-7.553, 6.231, 0.629], [-2.518, 0.0, 1.888], [-3.777, 4.451, 1.888], [-2.518, 3.561, 1.888], [-3.777, 0.89, 1.888], [0.0, 0.0, 1.888], [-1.259, 4.451, 1.888], [0.0, 3.561, 1.888], [-1.259, 0.89, 1.888], [-5.036, 0.0, 1.888], [-6.294, 4.451, 1.888], [-5.036, 3.561, 1.888], [-6.294, 0.89, 1.888], [-1.259, 1.78, 3.147], [-2.518, 6.231, 3.147], [-1.259, 5.341, 3.147], [-2.518, 2.67, 3.147], [-6.294, 1.78, 3.147], [-7.553, 6.231, 3.147], [-6.294, 5.341, 3.147], [-7.553, 2.67, 3.147], [-3.777, 1.78, 3.147], [-5.036, 6.231, 3.147], [-3.777, 5.341, 3.147], [-5.036, 2.67, 3.147], [-2.519, -0.003, 4.41], [-5.037, 3.558, 4.407], [-7.555, 3.561, 4.407], [-2.518, 3.558, 4.407], [-6.295, 4.449, 4.406], [-3.777, 4.449, 4.406], [-5.039, -0.002, 4.407], [-1.261, 4.45, 4.405], [-3.779, 0.89, 4.408], [-0.001, -0.004, 4.41], [-1.259, 0.89, 4.409], [-6.298, 0.891, 4.406], [0.002, 2.675, 5.667], [-2.516, 6.228, 5.67], [-7.553, 6.23, 5.67], [-3.775, 1.782, 5.666], [-5.033, 6.23, 5.667], [-5.035, 2.674, 5.67], [-6.293, 5.338, 5.665], [-2.514, 2.671, 5.666], [-3.776, 5.336, 5.666], [-1.254, 1.783, 5.666], [-6.294, 1.781, 5.666], [-1.256, 5.337, 5.665], [-2.516, 0.005, 6.928], [-6.296, 4.45, 6.93], [-7.553, 3.563, 6.931], [-5.038, 3.564, 6.932], [-3.779, 4.448, 6.93], [-3.775, 0.888, 6.926], [-1.258, 0.888, 6.926], [-6.292, 0.887, 6.926], [-7.552, 0.005, 6.929], [-1.259, 4.448, 6.928], [-2.519, 3.566, 6.926], [-5.033, 0.004, 6.926], [-6.299, 5.358, 8.163], [-5.036, 2.646, 8.158], [-3.783, 5.356, 8.161], [-1.261, 5.357, 8.162], [-1.26, 1.796, 8.159], [-7.556, 6.213, 8.159], [-5.041, 6.21, 8.153], [-3.777, 1.794, 8.16], [-2.519, 2.649, 8.152], [-6.294, 1.792, 8.16], [-2.522, 6.207, 8.154], [-7.552, 2.647, 8.159], [-6.293, 4.766, 9.079], [-3.783, 1.205, 9.079], [-3.778, 4.765, 9.078], [-1.262, 4.762, 9.076], [-1.257, 1.199, 9.072], [0.006, 6.81, 9.072], [-2.522, 3.243, 9.067], [-2.524, 6.8, 9.07], [-5.029, 3.236, 9.075], [-7.554, 3.244, 9.072], [-6.289, 1.199, 9.076], [-5.041, 6.799, 9.071], [-3.368, 3.971, 11.945], [-5.591, 0.411, 11.945], [-5.184, 5.323, 13.331], [-3.767, 1.76, 13.33], [-1.763, 4.865, 13.69], [-7.189, 1.306, 13.694], [-7.304, 6.15, 15.006], [-1.649, 2.591, 15.003], [-5.469, 2.766, 15.041], [-3.478, 6.33, 15.036], [-5.404, 0.321, 16.639], [-3.548, 3.886, 16.638], [-1.626, 0.296, 16.628], [-7.321, 3.852, 16.628], [-3.522, 1.526, 18.159], [-1.652, 5.063, 18.192], [-7.302, 1.505, 18.181], [-5.42, 5.091, 18.147], [-7.306, 6.263, 19.761], [-5.422, 2.696, 19.768], [-3.536, 6.275, 19.753], [-1.631, 2.72, 19.747], [-5.427, 0.36, 21.3], [-3.541, 3.904, 21.312], [-1.634, 0.344, 21.312], [-7.29, 3.921, 21.3]]}}], "notes_on_the_results": {"notes": ["at hole barriers under 0.59 eV the Fermi level is inside r²SCAN's own valence band, whose holes may hold the barrier up"]}, "run_times": ["structure search with the learned potential PET-MAD (216 atoms): 1,088 s on 16 vCPUs (Intel Xeon).", "r²SCAN relaxation in our DFT code (216 atoms): 180 s on 16 vCPUs (Intel Xeon).", "r²SCAN single point in our DFT code (216 atoms): 560 s on 16 vCPUs (Intel Xeon)."]}